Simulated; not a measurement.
{"formula": "Ta2RuPt", "space_group": "I4/mmm", "property": "relaxed structure and formation energy", "method": {"name": "r²SCAN", "program": "dft", "known_error": "On alloys and other crystals with few anions or none in our tests, it missed measured formation enthalpies by 0.05 eV per atom and volumes by 1.5% on average. Its competing phases and elements may have used any of our builds. Put on one zero, their energies agreed within 0.13 meV per atom in nine of ten, but about one magnetic run in fifty ended in another state."}, "notes": ["A learned potential took the relaxation's first steps, and DFT finished it. No distortion of lower symmetry was looked for, except any that an order of spins or orbitals brings, so the crystal may be unstable against one.", "The values with spin–orbit coupling rest on a further run, with no atom moved. All the others leave it out.", "The hull is built from a list of measured and predicted phases of these elements, in the same method. Most of those were relaxed by a learned potential and then loosely by DFT, which in a few left the potential's cell as it was.", "In our tests the cohesive energies of 22 transition metals missed by 0.4 eV per atom on average, and a compound carries its elements' errors in proportion.", "The states at the Fermi level are averaged over about 0.1 eV.", "The formation energy is relative to bcc Ta, hcp Ru and fcc Pt.", "Our list of phases has no other structure of this formula, so none was compared."], "structure": {"cell": {"a": 4.066, "c": 7.705}, "sites": [["Ta", "4d", 0, 0.5, 0.25], ["Ru", "2a", 0, 0, 0], ["Pt", "2b", 0, 0, 0.5]], "relaxed_in": "r²SCAN", "before_relaxation": {"source": "a calculated one from the Alexandria database", "space_group": "I4/mmm", "cell": {"a": 4.085, "c": 7.776}, "sites": [["Ta", "4d", 0, 0.5, 0.25], ["Ru", "2a", 0, 0, 0], ["Pt", "2b", 0, 0, 0.5]]}}, "values": {"formation_energy_eV_per_atom": -0.518, "energy_above_hull_meV_per_atom": 41, "cohesive_energy_eV_per_atom": 7.49, "band_gap_eV": 0.0, "states_at_fermi_level_per_eV_per_atom": 0.61, "unenhanced_sommerfeld_coefficient_mJ_per_K2_per_mol_of_atoms": 1.45, "density_g_per_cm3": 17.16, "volume_Å3_per_atom": 15.92, "magnetic_order": "none", "formation_energy_with_spin_orbit_eV_per_atom": -0.52, "band_gap_with_spin_orbit_eV": 0.0, "states_at_fermi_level_with_spin_orbit_per_eV_per_atom": 0.62, "dimensions_of_bonding": 3, "is_polar": false, "nearest_neighbours_Å": {"Ta–Pt": 2.8, "Ta–Ru": 2.8}, "neighbours": {"Ta": "4 Ru at 2.80 Å, 4 Pt at 2.80 Å and 4 Ta at 2.87 Å [cuboctahedron]", "Ru": "8 Ta at 2.80 Å and 4 Pt at 2.87 Å [cuboctahedron]", "Pt": "8 Ta at 2.80 Å and 4 Ru at 2.87 Å [cuboctahedron]"}, "lowest_mixture_of_other_formulas": [{"formula": "TaPt", "space_group": "P4/mmm", "share_of_atoms": 0.5, "formation_energy_eV_per_atom": -0.69, "structure_is_by_analogy": true}, {"formula": "TaRu", "space_group": "P2/m", "share_of_atoms": 0.5, "formation_energy_eV_per_atom": -0.429, "structure_is_from": "our own calculations"}], "energy_above_that_mixture_meV_per_atom": 41}, "notes_on_the_results": {"notes": ["No lower state came from starting with parallel or opposed spins."]}, "run_times": {"relaxation_and_ground_state": ["The learned potential PET-MAD, first guess at the structure, which DFT may not use (4 atoms): 12 s on 4 vCPUs (AMD EPYC).", "r²SCAN single point, 10 runs: from 5 s (4 atoms, 576 k-points, light settings) to 17 s (8 atoms, 288 k-points, spin-polarised, light settings) on 4 vCPUs (AMD EPYC), summing to 1.7 min.", "r²SCAN relaxation (4 atoms, 600 k-points, 5 steps): 10 s on 4 vCPUs (AMD EPYC).", "r²SCAN relaxation (4 atoms, 3,456 k-points, 5 steps): 12 s on 16 vCPUs (AMD EPYC).", "r²SCAN single point with band energies (4 atoms, 800 k-points, bands at 301 k-points): 12 s on 4 vCPUs (AMD EPYC).", "r²SCAN single point with density of states (4 atoms, 2,000 k-points): 13 s on 4 vCPUs (AMD EPYC).", "r²SCAN+SOC single point with density of states (4 atoms, 2,000 k-points): 13 s on 16 vCPUs (AMD EPYC).", "Together these used 17 vCPU-minutes."]}}